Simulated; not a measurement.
{"step": "SiO* → O* + Si*", "face": "TaSi₂(10-12)", "about": "Part of a survey of atoms and small clusters of C, B, Si and P, some with N or O, which a precursor or co-reactant might leave in the thermal atomic layer deposition of TaSi2 on itself. The slab was cut from the crystal at rev-vdW-DF2's lattice (a = 4.800, c = 6.586 Å), and is 7.6 Å thick, with its lowest 52% of atoms held and Si outermost. In rev-vdW-DF2 it had the lowest surface energy of 24 endings of 6 low-index faces that aren't polar, each in its smallest cell, at chemical potentials midway between those of the film's equilibria with its two neighbouring solids. In rev-vdW-DF2's tests of this slab with Cl, CO and an adatom, a finer k-mesh than the energies' moved an energy of adsorption by up to 0.009 eV (0.6%), a wider cell (where the site was the same) by 0.01 eV (0.7%), and more held layers by 0.06 eV (3.8%), where the percentages are of those energies' mean size.", "method": "Plane-wave PAW DFT in our DFT code. rev-vdW-DF2 made the structures and vibrations, from starts that learned potentials proposed, and r²SCAN+rVV10, optB88-vdW and RPBE are single points on those structures. optB88-vdW is close kin to rev-vdW-DF2, so their agreement shows little, and RPBE has no dispersion, so it binds large fragments too weakly. A star marks what is adsorbed. Each fragment is alone in its cell on a clean face, where a film that grows is crowded and rough. Energies are electronic, with no zero-point energy unless they say so. The slab is Ta27Si60, with its lowest 45 atoms held, in a cell of 1.53 nm² by 22.5 Å, with a dipole correction. Its k-mesh is 2×2 shifted for structures and 3×3 shifted for energies, which are extrapolated from a Gaussian smearing of 0.2 eV. Each energy had a search for lower electronic states. rev-vdW-DF2's also tested for a magnet, and the other methods have spin only where it found one. Wavenumbers are with the slab held still, so by the reduced mass the stretch of a bond to one of its atoms is too low, by up to about half where that atom is much the lighter. Reactants and products are each at their lowest found, and apart, from runs that aren't among those timed here. Free molecules and solids were relaxed in rev-vdW-DF2 too, in cells and meshes of their own, and each method has one cutoff for them and the slab. Atoms count as bonded within 1.22 times the sum of their covalent radii plus 0.1 Å, and hollows of different stacking aren't told apart.", "search": "The learned potential PET-MAD began 18 scans and 40 guesses with the bonds half made, and refined the lowest, which it also tried at 24 other places. Another learned potential climbed from 32 copies of the lowest tops. DFT tried 4 of the lowest paths, and a lower one may exist. Moves between sites and conformers are taken to be faster than the step. One calculator jumped between all these structures, which is the likely cause of any warning on its trajectory's energy.", "known_errors": ["Against 15 barriers of small molecules on Ru, Rh, Ir and NiAl, derived from measurements (three are those of functionals that match molecular beams, one of them RPBE), the mean absolute error was 0.41 eV (46% of the mean size) in rev-vdW-DF2, 0.50 (55%) in r²SCAN+rVV10, 0.35 (39%) in optB88-vdW and 0.16 (18%) in RPBE. On average rev-vdW-DF2 put the 7 from the gas 0.56 eV (77%) too low, the 5 splittings on the surface 0.29 eV (31%) too low and the 3 recombinations 0.28 eV (22%) too high. In rev-vdW-DF2, 29 differences between them of over 0.2 eV (0.87 on average) were 58% off, and 86% had the right sign. So rev-vdW-DF2 missed our pass mark (0.2 eV and 25%, with differences under 50% off and 85% right in sign). RPBE met it. Trends between faces are barely tested. No measured case had a halogen, a precursor or a large ligand, or was on Mo or a silicide.", "No measured case had B, Si, P, a bare cluster or a C–C scission, and the error in an energy of formation grows with each atom.", "A random 162 steps were searched again on PET-MAD alone, about three times as hard and from another seed. In rev-vdW-DF2 its top was over 0.1 eV lower (about 14% of a typical barrier) in 24, and that much higher in 11. Only 10 of the lower ones were converged saddles that lead to the products, and those were at most 0.5 eV lower.", "As a test of the program alone, VASP made r²SCAN+rVV10 single points on the same structures for 1099 steps of smaller fragments without spin. Its barriers differed from our DFT code's by a mean 0.004 eV (0.6% of their mean size), and by at most 0.03."], "outcome": "The top is a saddle that was converged on DFT's forces, with a negative curvature along its mode. DFT relaxations from its two sides gave the structures before and after it. Those could stop at 0.05 eV/Å, so either may be a shelf and no true minimum.", "top_above_the_reactants_eV": {"rev-vdW-DF2": 0.41, "r²SCAN+rVV10": 0.47, "optB88-vdW": 0.38, "RPBE": 0.41, "range": "0.09 eV, 22% of their mean size (0.09 eV without RPBE)"}, "top_above_the_free_molecule_eV": {"rev-vdW-DF2": -2.27, "r²SCAN+rVV10": -2.52, "optB88-vdW": -2.2, "RPBE": -1.63, "range": "0.89 eV, 41% of their mean size (0.32 eV without RPBE)", "signs": "agree"}, "reaction_energy_eV": {"rev-vdW-DF2": -0.45, "r²SCAN+rVV10": -0.54, "optB88-vdW": -0.56, "RPBE": -0.47, "range": "0.11 eV, 22% of their mean size (0.11 eV without RPBE)", "signs": "agree"}, "rates": {"about": "By transition-state theory, at kT/h over the highest in free energy of the top and the two sides, with no tunnelling, diffusion or count of equivalent paths. Where two fragments meet, a constant is per site, and is to be multiplied by both coverages. The adsorbate's atoms vibrate harmonically on a rigid slab, with imaginary modes and those under 50 cm⁻¹ raised to that, which understates the entropy of what is loosely bound.", "°C": [200, 300, 400], "forward": {"rev-vdW-DF2_zero_point_change_to_the_top_eV": -0.01, "rev-vdW-DF2_prefactor_over_the_top_at_300_°C_per_s": "4.6e+12", "log10_rate_constant_per_s": {"rev-vdW-DF2": [8.4, 9.2, 9.7], "r²SCAN+rVV10": [7.8, 8.7, 9.3], "optB88-vdW": [8.8, 9.5, 10.0], "RPBE": [8.4, 9.2, 9.7], "range": [1.0, 0.8, 0.7], "range_without_RPBE": [1.0, 0.8, 0.7]}}, "backward": {"rev-vdW-DF2_zero_point_change_to_the_top_eV": -0.02, "rev-vdW-DF2_prefactor_over_the_top_at_300_°C_per_s": "7.5e+12", "log10_rate_constant_per_s": {"rev-vdW-DF2": [3.8, 5.4, 6.6], "r²SCAN+rVV10": [2.3, 4.2, 5.5], "optB88-vdW": [3.1, 4.8, 6.0], "RPBE": [3.6, 5.3, 6.4], "range": [1.5, 1.2, 1.1], "range_without_RPBE": [1.5, 1.2, 1.1]}}, "from_the_gas": {"about": "Of an ideal gas that is trapped at every collision, and then either leaves or takes this step, on 15 sites a nm².", "collisions_per_site_and_s_at_10_Pa": [12000.0, 11000.0, 10000.0], "log10_chance_per_collision": {"rev-vdW-DF2": [0.0, 0.0, 0.0], "r²SCAN+rVV10": [0.0, 0.0, 0.0], "optB88-vdW": [0.0, 0.0, 0.0], "RPBE": [0.0, 0.0, 0.0], "range": [0.0, 0.0, 0.0], "range_without_RPBE": [0.0, 0.0, 0.0]}}}, "in_rev-vdW-DF2": {"apart": {"SiO*": "O to 1 Si and 1 Ta; Si to 1 Si and 2 Ta", "O*": "O to 1 Si and 2 Ta", "Si*": "Si to 3 Si and 1 Ta"}, "along_the_path": {"before": {"eV_against_the_top_on_the_structures_mesh": -0.16, "parting_O1–Si2_Å": 1.82, "bonded": "O to 1 Si and 1 Ta; Si to 1 Si and 2 Ta"}, "top": {"eV_against_the_top_on_the_structures_mesh": 0.0, "parting_O1–Si2_Å": 2.35, "bonded": "O to 1 Si and 1 Ta; Si to 2 Si and 1 Ta"}, "after": {"eV_against_the_top_on_the_structures_mesh": -0.12, "parting_O1–Si2_Å": 3.09, "bonded": "O to 1 Si and 1 Ta; Si to 2 Si and 1 Ta"}}, "at_the_top": {"bonds_to_the_slab_Å": {"O1–Si(s)": [1.7], "O1–Ta(s)": [2.13], "Si2–Si(s)": [2.34, 2.72], "Si2–Ta(s)": [2.68]}, "bader_charge_e": -1.17, "bader_charges_e": {"O1": -1.42, "Si2": 0.25}, "work_function_eV": {"clean": 4.94, "with_it": 5.04}, "d_band_centre_of_the_bonded_atoms_when_clean_eV": 0.59, "largest_move_of_a_slab_atom_Å": 0.33, "wavenumbers_cm-1": "155i 189 216 290 361 572", "structure_Å": "O1 0.00 0.00 0.53; Si2 -2.25 0.56 0.84; Ta(s) -0.03 -1.36 -1.11; Si(s) 0.83 1.16 -0.38; Ta(s) -3.03 -0.23 -1.60; Si(s) -2.08 2.37 -0.64; Si(s) -4.82 0.95 0.03"}}, "notes": ["No barrier was sought between the gas and its adsorbed state."], "notes_on_the_results": {"doubts": ["O* moves an atom of the slab by 0.77 Å, so it doesn't simply lie on the face as that was cut."]}, "run_times": ["a search for a fragment's poses with the learned potential PET-MAD (89 atoms): 107 s on 16 vCPUs (AMD EPYC).", "a search for a step's saddles with the learned potential PET-MAD (89 atoms): 383 s on 16 vCPUs (AMD EPYC).", "rev-vdW-DF2 search for a saddle and its ends in our DFT code, with the learned potential PET-MAD choosing the steps, 2 runs (89 atoms): 971 to 1,082 s each on 16 vCPUs (Intel Xeon).", "rev-vdW-DF2 relaxation of a slab in our DFT code (87 atoms): 36 s on 16 vCPUs (AMD EPYC).", "rev-vdW-DF2 single point on a slab in our DFT code, with a search for lower electronic states, 3 runs (87 to 89 atoms): 24 to 619 s each on 16 vCPUs (AMD EPYC, Intel Xeon).", "r²SCAN+rVV10 single point on a slab in our DFT code, with a search for lower electronic states, 2 runs (87 to 89 atoms): 109 to 151 s each on 16 vCPUs (AMD EPYC).", "optB88-vdW single point on a slab in our DFT code, with a search for lower electronic states, 2 runs (87 to 89 atoms): 45 to 58 s each on 16 vCPUs (AMD EPYC).", "RPBE single point on a slab in our DFT code, with a search for lower electronic states, 2 runs (87 to 89 atoms): 39 to 58 s each on 16 vCPUs (AMD EPYC).", "searches for saddles and their ends with a learned potential, and not DFT (89 atoms): 7 s on one shared H100.", "rev-vdW-DF2 force constants of an adsorbate by finite differences in our DFT code (89 atoms): 450 s on 16 vCPUs (Intel Xeon)."]}